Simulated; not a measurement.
{"formula": "K2NaCuCl5", "space_group": "Cmc2_1", "property": "orbital make-up of the electronic states", "method": {"name": "r²SCAN+U+rVV10 (U = 3 eV on Cu), with Löwdin's projections of the states", "program": "our DFT code", "known_error": "In our tests on eleven compounds of Cr to Ni, VASP's U, which acts on other orbitals than our DFT code's, gave the d states 1 to 9 points more of the valence edge, in one made the lowest empty state another band's, and moved the d states' centre up by up to 0.4 eV and the anion's p down by up to 0.6 in the five where those were compared, while another choice of orbitals often changes a share by 10 to 60% of itself."}, "notes": ["Our DFT code projects the states on free atoms' orbitals, made orthogonal by Löwdin's method, and our own script averages over energy, so counts and shares are approximate.", "A shell's centre is the mean energy of the middle 80% of its filled states, over all its element's atoms, and its marks are the means around their 10% and 90% points. Its count includes its share of the bonds, so a formally empty shell has one too.", "Energies are from the valence-band top, and states are counted down to −12 eV, or −17 for K 3p and Cl 3p. A shell may have gaps between its marks, so its centre is a mean and needn't be a level. Weight in a distant band can pull a mark far out, and the centre too.", "The U lowers the filled states of the shell that it acts on and raises the empty ones, so these figures depend on its size.", "The shares of the highest filled and the lowest empty state are means over any states that are degenerate with them. Those within 0.3 eV can differ, since a flatter band nearby can outweigh that state.", "The rest of the states lies in shells that aren't named, such as most elements' outer s, or in no orbital, as between the atoms. Most metals' empty p shells aren't projected on, so their neighbours' counts and shares take in part of that weight.", "The remaining notes are on the crystal's structure and ground state.", "In our tests on five chlorides and bromides, the gap in r²SCAN with a U was up to 1.5 eV too narrow.", "r²SCAN+U+rVV10 can choose the wrong magnetic order, or give one to a crystal that really has none."], "caution": "The crystal's structure or ground state is in some doubt; see the notes after the results.", "structure": {"cell": {"a": 4.079, "b": 16.657, "c": 12.996}, "sites": [["K", "4a", 0, 0.1005, 0], ["K", "4a", 0, 0.1549, 0.3802], ["Na", "4a", 0, 0.2067, 0.6667], ["Cu", "4a", 0, 0.4791, 0.2486], ["Cl", "4a", 0, 0.0437, 0.655], ["Cl", "4a", 0, 0.2764, 0.0321], ["Cl", "4a", 0, 0.344, 0.3061], ["Cl", "4a", 0, 0.3849, 0.6945], ["Cl", "4a", 0, 0.5202, 0.4172]], "relaxed_in": "r²SCAN+U+rVV10 (U = 3 eV on Cu)", "starting_structure": "a calculated one from the Alexandria database"}, "values": {"filled_shells": {"K 3p": {"electrons_per_atom": 6.0, "centre_eV": -11.25, "lower_mark_eV": -11.4, "upper_mark_eV": -11.1}, "Cu 3d": {"electrons_per_atom": 9.3, "centre_eV": -3.24, "lower_mark_eV": -4.4, "upper_mark_eV": -1.2}, "Cl 3p": {"electrons_per_atom": 5.7, "centre_eV": -1.29, "lower_mark_eV": -3.2, "upper_mark_eV": -0.3}}, "shares_within_0.3_eV_of_the_valence_band_top_percent": {"Cl 3p": 87, "Cu 3d": 11, "the rest": 1}, "shares_within_0.3_eV_of_the_conduction_band_bottom_percent": {"Cu 3d": 56, "Cl 3p": 41, "the rest": 3}, "shares_of_the_highest_filled_state_percent": {"Cl 3p": 82, "Cu 3d": 17, "the rest": 1}, "shares_of_the_lowest_empty_state_percent": {"Cu 3d": 57, "Cl 3p": 39, "the rest": 3}}, "ground_state": {"method": "r²SCAN+U+rVV10", "program": "our DFT code", "energy_above_hull_meV_per_atom": 34, "magnetic_order": "antiferromagnetic"}, "notes_on_the_results": {"notes": ["The highest energy at which K 3p holds most of the states is −11.01 eV, and the next band begins 5.95 eV above that.", "The remaining notes are on the crystal's structure and ground state.", "The crystal's relaxation moved far from the starting structure.", "The electrons with a U may settle in several states, and this is the lowest that a search found in this cell."]}, "run_times": {"this_property": ["Our DFT code, r²SCAN+U+rVV10 single point with density of states (36 atoms, 36 k-points, 245-point k-mesh for the density of states, spin-polarised): 12 min on 16 vCPUs (Intel Xeon)."]}}